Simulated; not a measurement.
{"subject": "Diffusion of one Ir adatom at a B step (with a triangular microfacet), with Mg in every second site of its edge, of Ir(111)", "series": ["Ir adatoms at a B step (with a triangular microfacet) of Ir(111), with a solute in its edge, in which the solute changes"], "substrate": "The cell has Ir₉₄Mg₂ and one adatom, in 10.84 × 12.72 Å at 90°, and is 24.9 Å high. It was cut from the fcc crystal (a = 3.834 Å in r²SCAN+rVV10), with close-packed rows along x, and its lowest 48 atoms are held. The slab is the vicinal (3 3 2) face, whose straight steps have no kinks and lie only five or six rows apart. The added element's arrangement is a chosen model, and wasn't compared with others, such as mixed, clustered or misfitted ones. The clean slab was relaxed in each semilocal method, also from one random shake, which found nothing lower by over 0.02 eV. No other reconstruction was tried, whatever the real face does.", "method": {"r²SCAN+rVV10": "Plane-wave PAW in the DFT code, with a cutoff of 570 eV (the middle of a smooth one), 3 × 3 k-points centred on Γ, Gaussian smearing of 0.15 eV extrapolated to zero, and a dipole correction. Spin is collinear, with a free moment. Each site and saddle is converged to 0.03 eV/Å on DFT's own forces, and each saddle's DFT curvature along its path is negative or nearly zero, unless a doubt says otherwise. Forces had an SCF tolerance of 1e-6 eV an atom, which is looser than the default. Each energy had the default, and the program's search for lower electronic states.", "PBEsol": "Converged in the same way at its own lattice constant (-0.1%), with a cutoff of 420 eV. Its points began at r²SCAN+rVV10's, and it had no search of its own for other sites or paths.", "RPBE": "Converged in the same way at its own lattice constant (+1.4%), with a cutoff of 420 eV. r²SCAN+rVV10's points didn't give its barriers, so it had a search of its own, from those paths.", "search": "The learned potential PET-MAD-S v1.6.0, corrected to this case's 53 r²SCAN+rVV10 points, proposed the structures. From 23 unlike places it found 10 sites and traced 7 paths between sites, and 3 exchanges with one surface atom, of which DFT followed the lowest if it came within about 0.6 eV of the hops. Every energy here is DFT's, but which sites a saddle joins, and the stability of each point in other directions, rest on that corrected potential.", "left_out": "The energies have no zero-point or thermal part, and no spin–orbit coupling. The cell is neutral, and the surface has no defects but those named."}, "known_errors": ["Against 5 measured barriers along steps, r²SCAN+rVV10's median error is 35% (0.27 eV), and against 10 measured Ehrlich–Schwoebel barriers it is 0.15 eV (120% of their mean size), with 0.68 eV the worst. PBEsol's are 39% and 136%, and RPBE's 30% and 98%. Always guessing the median measured value would err by 18% and 0.05 eV (44%), so both miss our marks. It was noticed afterwards that one measured descent probably counts from a trap at the step's brink. Counted so, r²SCAN+rVV10's median error falls to 0.10 eV (85%), which still misses. Real steps have kinks, at which descent can be easier. On flat faces, mostly of metals, r²SCAN+rVV10's barriers have a median error of 26% against 87 measurements, which misses our mark of 20%.", "Against 26 measured adsorption energies of metal atoms, nearly all on metals, r²SCAN+rVV10's median error is 26% (0.53 eV; always guessing the measured median gives 15%), and it binds too strongly in 21. That misses our mark of 10%.", "A harder search from other starts, begun on another potential, was made for 7 random cases of this sort (1 slower one had not ended, and may do worse). It changed none of 27 barriers by over 0.03 eV, and 1 more had a value in only one of the searches. Rearranged structures are only met by chance, and it met one over 0.1 eV below the usual search's lowest in none of those cases.", "In 4 random cases at steps, one more layer with a finer k-mesh and more vacuum changed barriers by a mean of 0.02 eV (4% of their mean size) and at most 0.05 eV, and adsorption energies by a mean of 0.01 eV (1% or less of their mean size) and at most 0.01 eV. It changed one case's Ehrlich–Schwoebel barriers by more, from +0.09 to -0.06 eV by a hop, and from -0.07 to -0.16 by exchange. Wider terraces weren't tried. "], "meanings": "An adsorption energy is from the clean slab and the free atom, and is negative where the atom binds. The terrace's hop runs along the step, between the first and second rows behind the edge's own. A barrier for descending counts from the lowest site at the brink, or from the terrace's if the brink has none. An Ehrlich–Schwoebel barrier is the descent's saddle less that of the terrace's hop. In an exchange the adatom takes the place of an atom of the edge, and pushes it out to the step's foot. Exchange on the terrace and along the foot isn't covered, though on some (100) faces it is the terrace's easier move.", "doubts": ["Some of these results are doubtful; see the notes after them."], "energies_eV": {"barrier for hopping on the terrace": {"PBEsol": 0.448, "RPBE": 0.437}, "barrier for hopping along the step's foot": {"r²SCAN+rVV10": 0.741, "PBEsol": 0.736, "RPBE": 0.736}, "barrier for descending by a hop": {"r²SCAN+rVV10": 1.235, "PBEsol": 1.333, "RPBE": 1.053}, "Ehrlich–Schwoebel barrier, by a hop": {"r²SCAN+rVV10": 0.52, "PBEsol": 0.504, "RPBE": 0.266}, "barrier for descending by exchange": {"r²SCAN+rVV10": 0.437, "PBEsol": 0.47, "RPBE": 0.437}, "Ehrlich–Schwoebel barrier, by exchange": {"r²SCAN+rVV10": -0.278, "PBEsol": -0.359, "RPBE": -0.35}, "energy at the step's foot, from the terrace": {"r²SCAN+rVV10": -1.008, "PBEsol": -1.086, "RPBE": -0.831}, "adsorption energy at the step's foot": {"r²SCAN+rVV10": -6.502, "PBEsol": -7.254, "RPBE": -5.634}, "adsorption energy in the rearranged structure": {"r²SCAN+rVV10": -7.498}}, "agreement_between_methods": ["The barrier for hopping along the step's foot spans 0.005 eV among these 3 methods, or 1% of their mean size.", "The adsorption energy at the step's foot spans 1.620 eV among these 3 methods, or 25% of their mean size.", "Of descent by a hop and descent by exchange, descent by exchange is lower in r²SCAN+rVV10, PBEsol and RPBE.", "They agree on the sign of each energy that more than one of them gives."], "rates_per_second": {"about": "At 25, 100, 250 and 400 °C, for crossing one copy of that saddle from the site that its barrier counts from, by transition-state theory with no tunnelling or recrossing. Every method takes r²SCAN+rVV10's prefactors, which treat the adatom alone, on a held slab, as a quantum harmonic oscillator. The prefactors haven't been checked against measurements, and an error of 0.1 eV in a barrier changes a rate 49-fold at 25 °C and 5.6-fold at 400 °C.", "hopping on the terrace": {"prefactor": "2.3e12, 2.3e12, 2.3e12, 2.3e12 (from vibrations of 2.4, 2.8 and 4.9 THz at the site, and 2.9 and 4.9 THz across the saddle)", "r²SCAN+rVV10": "1.3e5, 3.8e6, 1.7e8, 1.4e9", "PBEsol": "6.2e4, 2.0e6, 1.1e8, 1.0e9", "RPBE": "9.5e4, 2.9e6, 1.4e8, 1.2e9", "fastest_over_slowest": "2.2, 1.9, 1.6, 1.4"}, "hopping along the step's foot": {"prefactor": "2.1e12, 2.1e12, 2.1e12, 2.1e12 (from vibrations of 2.2, 3.3 and 4.5 THz at the site, and 3.5 and 4.6 THz across the saddle)", "r²SCAN+rVV10": "6.1e-1, 2.0e2, 1.5e5, 5.8e6", "PBEsol": "7.5e-1, 2.4e2, 1.7e5, 6.3e6", "RPBE": "7.5e-1, 2.4e2, 1.7e5, 6.3e6", "fastest_over_slowest": "1.2, 1.2, 1.1, 1.1"}, "descending by a hop": {"prefactor": "2.5e12, 2.5e12, 2.5e12, 2.5e12 (from vibrations of 2.3, 2.5 and 5.1 THz at the site, and 2.2 and 5.5 THz across the saddle)", "r²SCAN+rVV10": "3.3e-9, 5.2e-5, 3.2e0, 1.4e3", "PBEsol": "7.4e-11, 2.5e-6, 3.6e-1, 2.6e2", "RPBE": "4.0e-6, 1.5e-2, 1.8e2, 3.3e4", "fastest_over_slowest": "5.4e4, 6.0e3, 5.0e2, 1.2e2"}, "descending by exchange": {"prefactor": "2.3e12, 2.3e12, 2.3e12, 2.3e12 (assumed to be that for hopping on the terrace, so these rates may be tenfold off or more)", "r²SCAN+rVV10": "9.5e4, 2.9e6, 1.4e8, 1.2e9", "PBEsol": "2.6e4, 1.0e6, 6.8e7, 7.0e8", "RPBE": "9.5e4, 2.9e6, 1.4e8, 1.2e9", "fastest_over_slowest": "3.6, 2.8, 2.1, 1.8"}}, "sites_and_saddles_in_r²SCAN+rVV10": {"terrace site": {"nearest_neighbours_A": "2 Ir at 2.43, 1 Ir at 2.47", "distance_beyond_the_edge's_row_A": -2.97, "height_over_the_edge's_row_A": 1.94, "most_displaced_atom_of_the_slab": "Ir, by 0.15 Å", "adatom's_Bader_charge_e": -0.12, "adatom's_Hirshfeld_moment_muB": 1.1, "cell's_moment_muB": 2.84, "change_in_the_work_function_eV": -0.31, "atoms_around_the_adatom_A": "Ir 0.00 0.00 0.00; Ir 1.46 1.06 -1.63; Ir -1.46 1.06 -1.63; Ir 0.00 -1.36 -2.06; Mg 0.00 3.45 -1.11; Ir 2.74 -1.27 -2.14; Ir -2.75 -1.27 -2.14"}, "saddle on the terrace": {"nearest_neighbours_A": "2 Ir at 2.41", "distance_beyond_the_edge's_row_A": -3.36, "height_over_the_edge's_row_A": 1.96, "most_displaced_atom_of_the_slab": "Ir, by 0.19 Å", "adatom's_Bader_charge_e": -0.08, "adatom's_Hirshfeld_moment_muB": 1.28, "cell's_moment_muB": 1.99, "change_in_the_work_function_eV": -0.32, "adatom's_rough_share_of_the_motion_along_the_path": 0.93, "atoms_around_the_adatom_A": "Ir 0.00 0.00 0.00; Ir 0.75 -0.97 -2.07; Ir -0.75 1.56 -1.68; Ir 1.97 1.39 -1.65; Ir -2.03 -0.85 -2.03; Ir 0.68 3.71 -1.34; Ir 3.41 -0.85 -2.08; Ir -3.46 1.40 -1.71; Ir -0.70 -3.20 -2.49; Ir -0.70 0.27 -4.10"}, "site at the brink": {"energy_over_the_terrace_site_eV": -0.287, "nearest_neighbours_A": "2 Ir at 2.46, 1 Ir at 2.48", "distance_beyond_the_edge's_row_A": -1.5, "height_over_the_edge's_row_A": 1.98, "most_displaced_atom_of_the_slab": "Ir, by 0.10 Å", "adatom's_Bader_charge_e": -0.18, "adatom's_Hirshfeld_moment_muB": 0.74, "cell's_moment_muB": 0.93, "change_in_the_work_function_eV": -0.32, "atoms_around_the_adatom_A": "Ir 0.00 0.00 0.00; Ir -1.41 -0.45 -1.97; Ir 1.41 -0.45 -1.97; Ir 0.00 1.83 -1.68; Mg 2.73 1.98 -1.39; Mg -2.73 1.98 -1.39; Ir 0.00 -2.74 -2.43; Ir 0.00 0.80 -4.04"}, "saddle of the descent by a hop": {"energy_over_the_terrace_site_eV": 0.948, "nearest_neighbours_A": "1 Ir at 2.24, 1 Mg at 2.60", "distance_beyond_the_edge's_row_A": 1.05, "height_over_the_edge's_row_A": 1.88, "most_displaced_atom_of_the_slab": "Mg, by 0.18 Å", "adatom's_Bader_charge_e": -0.57, "adatom's_Hirshfeld_moment_muB": 0.19, "cell's_moment_muB": 0.26, "change_in_the_work_function_eV": -0.04, "adatom's_rough_share_of_the_motion_along_the_path": 0.99, "atoms_around_the_adatom_A": "Ir 0.00 0.00 0.00; Ir 0.80 -0.67 -1.98; Mg -1.99 -0.50 -1.59; Ir -0.52 -2.97 -2.40; Mg 3.50 -0.57 -1.72; Ir -0.53 0.59 -3.93"}, "saddle of the descent by exchange": {"energy_over_the_terrace_site_eV": 0.151, "nearest_neighbours_A": "1 Ir at 2.42, 1 Ir at 2.43, 1 Mg at 2.52", "distance_beyond_the_edge's_row_A": -0.62, "height_over_the_edge's_row_A": 1.77, "most_displaced_atom_of_the_slab": "Mg, by 0.82 Å", "adatom's_Bader_charge_e": -0.55, "adatom's_Hirshfeld_moment_muB": 0.24, "cell's_moment_muB": 0.21, "change_in_the_work_function_eV": -0.15, "adatom's_rough_share_of_the_motion_along_the_path": 0.62, "atoms_around_the_adatom_A": "Ir 0.00 0.00 0.00; Ir 1.64 0.86 -1.57; Ir 0.41 -1.38 -1.95; Mg -1.14 1.84 -1.29; Ir -2.33 -1.28 -1.94; Ir 3.11 -1.34 -2.01; Ir -0.96 -0.11 -3.94; Ir 0.42 2.21 -3.51; Ir -3.72 0.95 -1.63"}, "site at the step's foot": {"energy_over_the_terrace_site_eV": -1.008, "nearest_neighbours_A": "1 Ir at 2.46, 1 Ir at 2.50, 1 Ir at 2.55, 1 Mg at 2.79, 1 Ir at 2.81", "distance_beyond_the_edge's_row_A": 2.34, "height_over_the_edge's_row_A": -0.02, "most_displaced_atom_of_the_slab": "Mg, by 0.12 Å", "adatom's_Bader_charge_e": -0.35, "adatom's_Hirshfeld_moment_muB": 0.12, "cell's_moment_muB": 0.93, "change_in_the_work_function_eV": 0.01, "atoms_around_the_adatom_A": "Ir 0.00 0.00 0.00; Ir 0.95 -2.24 -0.37; Ir 1.05 1.32 -1.85; Ir -0.35 -1.03 -2.31; Mg -1.78 -2.15 -0.01; Ir -1.69 1.25 -1.86; Ir 2.40 -1.02 -2.30; Ir -0.34 3.61 -1.50; Ir -3.08 -1.02 -2.28"}, "saddle along the step's foot": {"energy_over_the_terrace_site_eV": -0.267, "nearest_neighbours_A": "1 Ir at 2.47, 1 Ir at 2.58, 1 Mg at 2.58, 1 Ir at 2.60, 1 Ir at 2.72", "distance_beyond_the_edge's_row_A": 1.72, "height_over_the_edge's_row_A": -0.07, "most_displaced_atom_of_the_slab": "Mg, by 1.16 Å, with its neighbours 1 Ir at 2.58, 1 Ir at 2.62, 1 Ir at 2.71, 1 Ir at 2.80, 1 Ir at 2.87 Å", "adatom's_Bader_charge_e": -0.46, "adatom's_Hirshfeld_moment_muB": 0.0, "change_in_the_work_function_eV": -0.2, "adatom's_rough_share_of_the_motion_along_the_path": 0.6, "atoms_around_the_adatom_A": "Ir 0.00 0.00 0.00; Ir 0.99 -0.43 -2.23; Ir 2.00 -1.61 -0.20; Mg -0.52 -2.34 0.96; Ir -0.41 1.91 -1.72; Ir -1.75 -0.41 -2.04; Ir -3.01 -1.73 -0.18; Ir 2.32 1.91 -1.76; Ir -0.41 -2.77 -2.55; Ir -3.13 1.92 -1.76; Ir 0.99 -3.98 -0.58"}, "rearranged structure": {"energy_over_the_terrace_site_eV": -2.004, "nearest_neighbours_A": "1 Ir at 2.60, 1 Ir at 2.63, 1 Ir at 2.64, 2 Ir at 2.65, 1 Ir at 2.67, 1 Ir at 2.70, 1 Mg at 2.83", "distance_beyond_the_edge's_row_A": -0.01, "height_over_the_edge's_row_A": 0.03, "most_displaced_atom_of_the_slab": "Mg, by 2.67 Å, with its neighbours 1 Ir at 2.69, 2 Ir at 2.75, 1 Ir at 2.78, 1 Ir at 2.83 Å", "adatom's_Bader_charge_e": -0.34, "adatom's_Hirshfeld_moment_muB": 0.0, "change_in_the_work_function_eV": -0.09, "atoms_around_the_adatom_A": "Ir 0.00 0.00 0.00; Ir -0.01 -1.05 -2.38; Ir 2.62 0.00 -0.02; Ir -2.64 0.00 0.00; Ir -1.37 -2.24 -0.36; Ir 1.35 -2.25 -0.36; Ir 1.36 1.34 -1.87; Ir -1.37 1.30 -1.93; Mg -1.37 2.42 0.51; Ir 2.72 -1.04 -2.37; Ir -2.73 -1.04 -2.37; Ir 0.01 3.62 -1.55"}}, "clean_surface": {"work_function_eV": {"r²SCAN+rVV10": 4.97, "PBEsol": 4.95, "RPBE": 4.72}}, "free_atom": {"moment_muB": {"r²SCAN+rVV10": 3.0, "PBEsol": 3.0, "RPBE": 3.0}}, "notes_on_the_results": {"doubts": ["The search met a structure in which the atom has gone beneath the surface, or displaced or reacted with its atoms, and which is 1.00 eV lower in r²SCAN+rVV10 and 0.80 eV lower in RPBE. So any barriers are those of a metastable adatom. In r²SCAN+rVV10 that structure is the exchange's end.", "For the saddle of the descent by exchange, the program warned in r²SCAN+rVV10 that it couldn't confirm the electronic state as the lowest."]}, "run_times": ["r²SCAN+rVV10 relaxation of a bulk metal in the DFT code (1 atoms): 12 s on 8 vCPUs (AMD EPYC).", "r²SCAN+rVV10 relaxation of a clean slab (96 atoms): 6,019 s on 16 vCPUs (Intel Xeon).", "search for sites and paths on the learned potential PET-MAD-S v1.6.0 (97 atoms): 740 s on 8 vCPUs (Intel Xeon).", "r²SCAN+rVV10 single points that steer the search in the DFT code, 11 runs (97 atoms): 501 to 1,969 s each on 16 vCPUs (AMD EPYC, Intel Xeon).", "search for sites and paths on the learned potential PET-MAD-S v1.6.0, corrected to the DFT points so far, 10 runs (97 atoms): 368 to 1,200 s each on 8 vCPUs (AMD EPYC, Intel Xeon).", "r²SCAN+rVV10 points that settle a minimum, and its search for lower states, in the DFT code, 3 runs (97 atoms): 1,969 to 2,453 s each on 16 vCPUs (AMD EPYC, Intel Xeon).", "r²SCAN+rVV10 points that settle a saddle, and its search for lower states, in the DFT code, 7 runs (97 atoms): 89 to 204 s each on one H100.", "r²SCAN+rVV10 points that settle a minimum, and its search for lower states, in the DFT code (97 atoms): 106 s on one H100.", "r²SCAN+rVV10 single point of a clean slab, with the search for lower states, in the DFT code (96 atoms): 4,187 s on 16 vCPUs (Intel Xeon).", "r²SCAN+rVV10 states of a free atom in the DFT code (1 atoms): 242 s on 8 vCPUs (AMD EPYC).", "r²SCAN+rVV10 single points for the adatom's vibrations in the DFT code, 3 runs (97 atoms): 1,636 to 5,572 s each on 16 vCPUs (AMD EPYC, Intel Xeon, Intel Xeon 6975P-C).", "r²SCAN+rVV10 single points for the adatom's vibrations in the DFT code, 3 runs (97 atoms): 41 to 119 s each on one H100.", "PBEsol relaxation of a bulk metal in the DFT code (1 atoms): 8 s on 8 vCPUs (AMD EPYC).", "PBEsol relaxation of a clean slab, 2 runs (96 atoms): 100 to 1,248 s each on 16 vCPUs (Intel Xeon, Intel Xeon 6975P-C).", "PBEsol single point of a clean slab, with the search for lower states, in the DFT code (96 atoms): 471 s on 16 vCPUs (AMD EPYC).", "PBEsol states of a free atom in the DFT code (1 atoms): 30 s on 8 vCPUs (AMD EPYC).", "PBEsol points that settle a minimum, and its search for lower states, in the DFT code, 3 runs (97 atoms): 414 to 3,127 s each on 16 vCPUs (AMD EPYC, Intel Xeon, Intel Xeon 6975P-C).", "PBEsol points that settle a saddle, and its search for lower states, in the DFT code, 6 runs (97 atoms): 46 to 93 s each on one H100.", "RPBE relaxation of a bulk metal in the DFT code (1 atoms): 9 s on 8 vCPUs (AMD EPYC).", "RPBE relaxation of a clean slab, 2 runs (96 atoms): 77 to 898 s each on 16 vCPUs (AMD EPYC, Intel Xeon).", "RPBE single point of a clean slab, with the search for lower states, in the DFT code (96 atoms): 518 s on 16 vCPUs (AMD EPYC).", "RPBE states of a free atom in the DFT code (1 atoms): 49 s on 8 vCPUs (AMD EPYC).", "RPBE points that settle a minimum, and its search for lower states, in the DFT code, 3 runs (97 atoms): 499 to 1,139 s each on 16 vCPUs (AMD EPYC, Intel Xeon).", "RPBE points that settle a saddle, and its search for lower states, in the DFT code, 7 runs (97 atoms): 44 to 110 s each on one H100.", "RPBE single points that steer the search in the DFT code, 6 runs (97 atoms): 17 to 29 s each on one H100.", "RPBE points that settle a minimum, and its search for lower states, in the DFT code (97 atoms): 46 s on one H100."]}